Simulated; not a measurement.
{"what": "Modifying a surface, as before an etch: added HF, on bare anatase TiO₂(101)", "coverage": "2 HF molecules in the cell, which is 1.7 per nm², or 1/3 for each (1×1) cell of the unreconstructed face", "series": "The coverage changes, through 1, 2, 3, 4, 6 and 9 in the cell.", "method": "Plane-wave PAW DFT in our DFT code, with a smooth cutoff centred on 570 eV, a Γ-centred 2×2 mesh, a dipole correction, and Gaussian smearing of 0.02 eV, extrapolated to zero. Slabs and gases were relaxed in r²SCAN+rVV10. RPBE, rev-vdW-DF2 and HSE06 are single points on the r²SCAN+rVV10 structures and lattice, and of those only rev-vdW-DF2 has dispersion. The cell keeps the untreated lattice, so a modified layer can be strained. Energies have no zero-point, thermal or spin–orbit terms, and none is a barrier. Each slab's energy had a search for lower electronic states, spin-polarised ones included (a lighter one in HSE06). Each gas is the lowest of a few shapes, in each functional's own lowest spin, which needn't be the measured ground state.", "starting_surface": "Ti₄₈O₉₆, over 116.0 Å². The slab was cut from the bulk crystal, with 4 corrugated layers, of which the lowest is held. Its back is bare and relaxed.", "search": "Basin hopping with short anneals, on the learned potentials PET-MAD-XS and PET-MAD-S (1.6), which have no spin, tried 5,476 structures, with the added atoms on the surface, in its bonds and beneath it. The lowest structures with other added elements were also tried here, first on a learned potential. The surface's own atoms could move, but none was added or lost. A structure didn't count if a molecule had come off (but for a hydride that hydrogen bonds hold), if two like added atoms had bonded, if one lay among the held atoms, or if it stood over 6 Å above the starting top. DFT calculated 16 of them and relaxed 11, with PET-MAD-S choosing the optimiser's steps. The lowest in this cell needn't be the real surface's form, nor one that it can reach.", "known_errors": "This surface's values haven't been checked against measurements. On elemental metals, r²SCAN+rVV10 overbound 14 measured adatoms by a mean 12% of their bonds (0.41 eV), and RPBE erred by 5%. Against nine measured enthalpies of reactions among main-group gases, the bare electronic energies were off by a mean 2% (0.16 eV) in r²SCAN+rVV10, 8% in RPBE, 5% in rev-vdW-DF2 and 2% in HSE06. Against four of tungsten's fluorides, which also lack spin–orbit coupling, r²SCAN+rVV10 overbound by a mean 7% (0.9 eV). Removal energies haven't been checked against measurements, and aren't etch rates. They can jump by several eV between coverages, with how well the hole heals. Of about 1,600 whose remaining atoms another calculation also reached, a fifth were over 10% lower with the rest in its lowest known form. RPBE's removal energies can be far below the others'. In one test each on Si, TiN and HfO₂, relaxing the slabs in RPBE at its own volume raised them by 1, 5 and 19% (up to 0.65 eV), which closed under a fifth of that difference. A second search, twice as hard and from another seed, ended over 0.05 eV a cell above or below the first in 3 of 78 plain overlayers, and in 33 of 76 rebuilt layers. Those 33 differed by a median 3% of the mean reaction energy (0.04 eV), and four by over 10%. On the same structures and one k-point, VASP differed from our DFT code by a mean 0.7% in both 173 reaction energies (0.01 eV) and 100 removal energies (0.03 eV).", "lowest_structure_in_r²SCAN+rVV10": "The added atoms lie on the surface, and break none of its back bonds. Still whole: 0 of the 2 HF.", "reaction_energies_eV (negative is downhill)": [{"reaction": "HF(g) → HF(surface, split or whole)", "mean_from_the_starting_surface": {"r²SCAN+rVV10": -1.35, "RPBE": -0.73, "rev-vdW-DF2": -1.13, "HSE06": -1.13}, "methods_on_its_sign": "they agree", "mean_from_1_to_2_in_the_cell": {"r²SCAN+rVV10": -1.47, "RPBE": -0.76, "rev-vdW-DF2": -1.22, "HSE06": -1.29}}], "taking_off_an_atom": {"about": "The energy to take one atom of the surface into the gas, alone or with ligands from within 5 Å. PET-MAD-S ranked up to 12 unlike atoms that have enough within that reach, mostly with only their own and the nearest others, and DFT relaxed what the easiest of those left behind. That had no further search, so each value is an upper bound on its reaction's energy in this cell. A lone atom was taken from a modified site. Bonds and moves are net changes, since a like atom can drop into the hole. Only these products were tried.", "from_this_surface": [{"leaves_as": "H₂O(g)", "its_unpaired_electrons_in_r²SCAN+rVV10": 0, "energy_eV": {"r²SCAN+rVV10": 1.7, "RPBE": 0.75, "rev-vdW-DF2": 1.43, "HSE06": 1.49}, "methods_on_the_sign": "they agree", "bonds_cut": {"Ti–O": 3, "O–H": 2}, "net_bonds_gained_by_the_rest": {"Ti–F": 2}, "its_ligands": "It had none of its 2 ligands, and took 2 from other atoms.", "atoms_tried": 3, "largest_move_of_the_rest_Å": 2.51, "with_the_rest_in_its_lowest_known_form": {"about": "Another calculation reached a lower structure of the remaining atoms, as the surface with O replaced by 2 F (1 in the cell). Getting there from this one may take several hops, which weren't calculated.", "energy_eV": {"r²SCAN+rVV10": 1.16, "RPBE": 0.43, "rev-vdW-DF2": 0.96, "HSE06": 0.94}}}]}, "the_modified_layer": {"about": "All in r²SCAN+rVV10, as means over each group. For the surface's own atoms, two numbers are the values before and after the modification. Bonds are judged by distance. A back bond joins two of the starting surface's atoms, other than H and terminal groups, and counts as broken once it's 25% longer or another atom has gone into it. ICOHP (more negative for a stronger covalent bond, and not a bond energy) and the bond order ICOBI come from our DFT code's own, still provisional projection, and compare only between bonds of the same elements. Bader's charges are left out where their basins are in doubt. Löwdin's depend on the projection, and show only trends.", "added_atoms": [{"atoms": "2 F, bonded to 1 Ti", "height_over_those_Å": 1.72, "Bader_charge_e": -0.64, "Löwdin_charge_e": -0.43, "F–Ti": {"length_Å": 1.79, "ICOHP_eV": -5.82, "ICOBI": 0.85}}, {"atoms": "2 H, bonded to 1 O", "height_over_those_Å": 0.89, "Bader_charge_e": 0.63, "Löwdin_charge_e": 0.44, "H–O": {"length_Å": 0.963, "ICOHP_eV": -9.33, "ICOBI": 0.78}}], "lowest_and_highest_added_atom_over_the_starting_top_Å": [0.97, 1.13], "mean_distance_to_the_nearest_like_added_atom_Å": {"F": 5.42, "H": 5.27}, "the_surface's_atoms": [{"atoms": "2 O, bonded to 1 H of the added atoms", "rise_Å": 0.08, "Bader_charge_e": [-1.04, -1.22], "change_of_Löwdin_charge_e": -0.13, "back_bonds_an_atom": {"before": 2.0, "kept": 2.0}, "kept_back_bonds": {"to": "Ti", "length_Å": [1.829, 1.994], "ICOHP_eV": [-5.92, -3.71], "ICOBI": [0.99, 0.516]}}, {"atoms": "2 Ti, bonded to 1 F of the added atoms", "rise_Å": 0.29, "Bader_charge_e": [2.29, 2.42], "change_of_Löwdin_charge_e": 0.09, "back_bonds_an_atom": {"before": 5.0, "kept": 5.0}, "kept_back_bonds": {"to": "O", "length_Å": [1.912, 1.979], "ICOHP_eV": [-4.78, -3.87], "ICOBI": [0.746, 0.566]}}], "broken_back_bonds_in_the_cell": 0}, "levels_eV": {"about": "The edges are the highest filled and lowest empty levels on the mesh, from the vacuum over the top face. The whole slab's are often states of its untreated back. They are a thin slab's, which may be surface states, and aren't the bulk's ionisation energy or electron affinity.", "edges": {"r²SCAN+rVV10": {"before": {"whole_slab": [-7.74, -5.0]}, "after": {"whole_slab": [-7.81, -5.05]}}, "HSE06": {"before": {"whole_slab": [-8.47, -4.59]}, "after": {"whole_slab": [-8.57, -4.68]}}}, "rise_of_the_vacuum_level_over_the_held_atoms'_potential": {"r²SCAN+rVV10": 0.09, "RPBE": 0.1, "rev-vdW-DF2": 0.06, "HSE06": 0.13}}, "other_structures": {"others_that_r²SCAN+rVV10_relaxed_to_within_0.01_to_0.2_eV_a_cell": 4, "some_with_other_sites_or_bonds (which needn't be the next lowest)": [{"r²SCAN+rVV10_energy_above_this_one_eV_a_cell": 0.16, "added_atoms": "2 H bonded to 1 O; 1 F bonded to 1 Ti; 1 F bonded to 2 Ti. Broken bonds of the surface's own: 1."}]}, "structure": {"about": "Relaxed in r²SCAN+rVV10, in Cartesian Å, and without its 102 deepest atoms.", "cell": [[11.325, 0.0, 0.0], [0.0, 10.247, 0.0], [0.0, 0.0, 32.0]], "added": ["F 0.06 5.56 15.93", "F 1.82 0.43 15.93", "H 1.56 3.07 15.77", "H 0.32 8.20 15.77"], "others": ["O 1.83 2.81 14.88", "O 0.05 7.94 14.88", "O 5.66 2.67 14.80", "O 7.55 7.79 14.80", "O 3.76 7.82 14.77", "O 9.45 2.70 14.77", "Ti 11.32 6.05 14.21", "Ti 1.89 0.93 14.21", "O 7.55 0.55 14.18", "O 5.66 5.67 14.18", "O 9.39 5.70 14.09", "O 3.81 0.58 14.09", "O 1.93 5.72 14.05", "O 11.28 0.60 14.05", "Ti 5.68 1.07 13.92", "Ti 7.53 6.19 13.92", "Ti 9.41 1.10 13.92", "Ti 3.80 6.22 13.92", "Ti 5.66 3.84 13.38", "Ti 7.55 8.96 13.38", "O 3.79 4.24 13.37", "O 9.42 9.36 13.37", "O 5.67 9.36 13.37", "O 7.54 4.23 13.36", "O 1.89 9.43 13.36", "O 11.32 4.31 13.36", "Ti 3.80 8.99 13.35", "Ti 9.41 3.87 13.35", "Ti 11.30 9.04 13.23", "Ti 1.91 3.92 13.23", "O 1.91 2.08 12.55", "O 11.30 7.21 12.55", "O 5.71 2.01 12.42", "O 7.50 7.14 12.42", "O 3.84 7.14 12.41", "O 9.37 2.02 12.41", "O 11.32 9.40 11.36", "O 1.89 4.28 11.36", "O 7.55 9.37 11.34", "O 5.66 4.25 11.34", "O 3.78 9.37 11.33", "O 9.43 4.24 11.33"]}, "run_times": ["r²SCAN+rVV10 relaxation of the starting surface in our DFT code, with other functionals' single points (144 atoms): 764 s on 16 vCPUs (AMD EPYC).", "r²SCAN+rVV10 relaxations of a gas in our DFT code, with other functionals' single points, 2 runs (2 to 3 atoms): 800 to 1,851 s each on 8 vCPUs (AMD EPYC).", "relaxations with the treatment undone, on the learned potential PET-MAD-S (1.6): 39 s on 16 vCPUs (AMD EPYC).", "HSE06 single points in our DFT code, from r²SCAN+rVV10's states (144 atoms): 64 s on one H100.", "basin hopping on the learned potentials PET-MAD-XS and PET-MAD-S (1.6), 2 runs (148 atoms): 1,652 to 1,814 s each on 16 vCPUs (AMD EPYC, Intel Xeon).", "r²SCAN+rVV10 relaxations of a coverage's candidates in our DFT code, with other functionals' single points (148 atoms): 3,671 s on 16 vCPUs (AMD EPYC).", "relaxations with a learned potential, and not DFT (148 atoms): 2 s on one shared H100.", "r²SCAN+rVV10 relaxations of the surfaces that products leave behind, in our DFT code, with other functionals' single points (145 atoms): 976 s on 16 vCPUs (AMD EPYC).", "HSE06 single points in our DFT code, from r²SCAN+rVV10's states (148 atoms): 97 s on one H200."]}